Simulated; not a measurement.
{"formula": "Na3Sb", "space_group": "P6_3/mmc", "property": "relaxed structure and ground state", "method": {"name": "LDA", "program": "dft", "in_general": "The crystal is relaxed with density functional theory in a plane-wave PAW code, using LDA, the local density approximation, with spin. DFT starts from a learned potential's guess (PET-MAD or PET-OMat) where that lies near the starting structure, and from the starting structure too where the guess goes far. A few collinear magnetic orders are tried wherever a moment survives, and the relaxation keeps the starting symmetry unless such an order lowers it. All this is at 0 K, for perfectly ordered crystals, without zero-point energy, spin–orbit coupling, a Hubbard U or long-range dispersion forces.", "caveats": ["Its PAW files were made for PBE, and in tests two programs' LDA formation energies typically differed by 0.01 eV per atom, and by 0.02 in oxides."]}, "values": {"volume_Å3_per_atom": 27.25, "density_g_per_cm3": 2.91, "formation_energy_eV_per_atom": -0.464, "band_gap_eV": 0.5, "least_direct_gap_eV": 0.5, "magnetic_order": "none"}, "structure": {"cell": {"a": 5.213, "c": 9.261}, "sites": [["Na", "2b", 0, 0, 0.25], ["Na", "4f", "1/3", "2/3", 0.5829], ["Sb", "2c", "1/3", "2/3", 0.25]], "relaxed_in": "LDA", "starting_structure": "a measured one from the Crystallography Open Database", "before_relaxation": {"space_group": "P6_3/mmc", "cell": {"a": 5.355, "c": 9.496}, "sites": [["Na", "2b", 0, 0, 0.25], ["Na", "4f", "1/3", "2/3", 0.583], ["Sb", "2c", "1/3", "2/3", 0.25]]}}, "measured": ["Measured at an unlisted temperature: a = 5.355 Å and c = 9.496 Å (Zeitschrift für Physikalische Chemie, Abteilung B: Chemie der Elementarprozesse, Aufbau der Materie 37, 323, 1937; COD 1010292). Cells that old were often given in kX units, and so may be 0.2% too short. The relaxed volume is 7.6% smaller. In the measured cell, the relaxed fractional coordinates put every atom within 0.01 Å of its measured place."], "notes_on_the_results": {"notes": ["Relaxed Na₃Sb: space group P6_3/mmc, 8 atoms in the primitive cell, 27.25 Å³ per atom, 2.91 g/cm³", "Neighbours: Na1 has 3 Sb at 3.01 Å and 6 Na at 3.38 Å. Na2 has 4 Sb (1 at 3.08 and 3 at 3.38 Å) and 7 Na (1 at 3.09 and 6 at 3.38 Å). Sb has 11 Na (3 at 3.01, 2 at 3.08 and 6 at 3.38 Å).", "Formation energy: −0.464 eV per atom, from bcc Na (space group Im-3m) and rhombohedral Sb (space group R-3m).", "Magnetism: no moments survive from a start with parallel spins.", "Band gap (LDA): 0.50 eV, direct, at Γ."]}, "run_times": {"this_calculation": ["LDA single point, 2 runs (8 atoms): 5 s (75 k-points, spin-polarised) and 5 s (196 k-points) on 4 vCPUs (Intel Xeon).", "LDA relaxation (8 atoms, 144 k-points, 5 steps): 8 s on 4 vCPUs (Intel Xeon).", "LDA single point with band energies, 2 runs (8 atoms, 144 k-points): 5 s (bands at 3 k-points) and 8 s (bands at 64 k-points) on 4 vCPUs (Intel Xeon).", "Together these used 2.1 vCPU-minutes."]}}